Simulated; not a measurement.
{"formula": "Al2MoO6", "space_group": "P4_2/mnm", "property": "band gap under pressure", "method": {"name": "r²SCAN, from cells of slightly less and more volume with the shape and atoms relaxed, at 0 K", "program": "dft", "known_error": "In our tests of r²SCAN on nine mostly stiff crystals without moments, the gap's dE/d ln V was on average 1.0 eV from the measured one and its dE/dP 7 meV per GPa, though a soft crystal's error per GPa can be many times that."}, "notes": ["The remaining notes are on the crystal's structure and ground state.", "The gap in r²SCAN is typically 20 to 30% too narrow, by our tests."], "caution": "Some of these results are doubtful; see the notes after them.", "values": {"gap_slope_with_pressure_meV_per_GPa": -0.8, "gap_slope_with_log_volume_eV": 0.19, "least_direct_gap_slope_with_log_volume_eV": 0.19, "hydrostatic_bulk_modulus_GPa": 232}, "structure": {"cell": {"a": 4.487, "c": 8.572}, "sites": [["Al", "4e", 0, 0, 0.336], ["Mo", "2a", 0, 0, 0], ["O", "4f", 0.305, 0.305, 0], ["O", "8j", 0.3019, 0.3019, 0.3338]], "relaxed_in": "r²SCAN", "starting_structure": "a calculated one from the Alexandria database"}, "ground_state": {"method": "r²SCAN", "program": "dft", "energy_above_hull_meV_per_atom": 60, "band_gap_eV": 1.22, "magnetic_order": "none"}, "notes_on_the_results": {"notes": ["With 2% less and more volume (steps of 0.02 in ln V), and the shape and atoms relaxed, the pressure changes by +4.86 and −4.41 GPa, which is a bulk modulus of 232 GPa. Each 1% of volume changes a by 0.38% and c by 0.24%.", "The r²SCAN gap changes by −3 meV when squeezed and by +4 meV when stretched, so dE/d ln V is 0.19 eV and dE/dP is −0.8 meV per GPa.", "The gap stays direct, so the least direct gap has nearly the same slope.", "A slope of under 1 eV in the volume is within the method's error, so even its sign is unsure."]}, "run_times": {"this_property": ["r²SCAN relaxation in a fixed cell, 5 runs (18 atoms, 216 k-points): from 6 s (1 step) to 13 s (4 steps) on 16 vCPUs (AMD EPYC), summing to 49 s.", "r²SCAN single point with band energies, 3 runs (18 atoms, 75 k-points, bands at 30 k-points): 10 to 13 s each on 4 vCPUs (AMD EPYC), summing to 35 s.", "Together these used 15 vCPU-minutes."]}}